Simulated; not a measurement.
{"formula": "Sn2P2S6", "space_group": "Pc", "property": "infrared spectrum", "method": {"name": "r²SCAN, from the harmonic vibrations at Γ and the Born charges", "program": "dft", "known_error": "In our tests of r²SCAN on 200 measured infrared and Raman lines of 41 crystals, half of the frequencies were within 1.6% and nine in ten within 7%, soft ones worst, but no intensity was compared with a measurement."}, "notes": ["By symmetry, the optical modes are 28A′ + 29A″, seen in both Raman and infrared spectra.", "Only a few kinds of bond are examined in naming a mode's motion, so it may also stretch others.", "The lines are at their harmonic, transverse frequencies. Stability away from Γ wasn't calculated. Intensities are areas, averaged over directions and for a mole of the formula as it's written. A relative one has the largest as 100. Brackets give the direction of the field that is absorbed. Only the main shares of the kinetic energy are given.", "The values leave out spin–orbit coupling.", "The remaining notes are on the crystal's structure and ground state.", "The gap in r²SCAN is typically 20 to 30% too narrow, by our tests."], "caution": "The crystal's structure or ground state is in some doubt; see the notes after the results.", "structure": {"cell": {"a": 6.601, "b": 7.577, "c": 11.885, "beta": 123.88}, "sites": [["Sn", "2a", 0, 0.1042, 0], ["Sn", "2a", 0.4599, 0.3623, 0.5175], ["P", "2a", 0.08, 0.3628, 0.6414], ["P", "2a", 0.3289, 0.1435, 0.7708], ["S", "2a", 0.101, 0.0527, 0.2494], ["S", "2a", 0.3121, 0.4507, 0.1524], ["S", "2a", 0.4889, 0.0681, 0.6723], ["S", "2a", 0.5569, 0.2309, 0.9612], ["S", "2a", 0.8575, 0.2513, 0.4562], ["S", "2a", 0.905, 0.4525, 0.726]], "relaxed_in": "r²SCAN", "starting_structure": "a measured one from the Crystallography Open Database"}, "values": {"infrared_active_lines": 57, "strongest_line_cm-1": 591, "its_intensity_km_per_mol": 538, "total_intensity_km_per_mol": 3928, "highest_polar_longitudinal_frequency_cm-1": 612, "lines": [{"frequency_cm-1": 32, "symmetry": "A′ (⊥ b)", "relative_intensity": 13, "raman_active": true, "kinetic_energy": "Sn 79%, S 17%"}, {"frequency_cm-1": 42, "symmetry": "A″ (∥ b)", "relative_intensity": 3, "raman_active": true, "kinetic_energy": "Sn 85%"}, {"frequency_cm-1": 46, "symmetry": "A′ (⊥ b)", "relative_intensity": 6, "raman_active": true, "kinetic_energy": "Sn 80%, S 18%"}, {"frequency_cm-1": 51, "symmetry": "A″ (∥ b)", "relative_intensity": 3, "raman_active": true, "kinetic_energy": "Sn 68%, S 24%"}, {"frequency_cm-1": 55, "symmetry": "A″ (∥ b)", "relative_intensity": 2, "raman_active": true, "kinetic_energy": "Sn 70%, S 27%"}, {"frequency_cm-1": 57, "symmetry": "A′ (⊥ b)", "relative_intensity": 5, "raman_active": true, "kinetic_energy": "Sn 82%, S 15%"}, {"frequency_cm-1": 65, "symmetry": "A″ (∥ b)", "relative_intensity": 8, "raman_active": true, "kinetic_energy": "Sn 60%, S 30%"}, {"frequency_cm-1": 65, "symmetry": "A′ (⊥ b)", "relative_intensity": 11, "raman_active": true, "kinetic_energy": "Sn 60%, S 33%"}, {"frequency_cm-1": 67, "symmetry": "A″ (∥ b)", "relative_intensity": 1, "raman_active": true, "kinetic_energy": "Sn 69%, S 25%"}, {"frequency_cm-1": 78, "symmetry": "A′ (⊥ b)", "relative_intensity": 38, "raman_active": true, "kinetic_energy": "S 57%, Sn 38%", "motion": "stretches Sn–S"}, {"frequency_cm-1": 84, "symmetry": "A′ (⊥ b)", "relative_intensity": 24, "raman_active": true, "kinetic_energy": "S 67%, Sn 22%"}, {"frequency_cm-1": 86, "symmetry": "A″ (∥ b)", "relative_intensity": 29, "raman_active": true, "kinetic_energy": "S 47%, Sn 44%", "motion": "stretches Sn–S"}, {"frequency_cm-1": 89, "symmetry": "A″ (∥ b)", "relative_intensity": 3, "raman_active": true, "kinetic_energy": "S 52%, Sn 39%", "motion": "stretches Sn–S"}, {"frequency_cm-1": 95, "symmetry": "A′ (⊥ b)", "relative_intensity": 3, "raman_active": true, "kinetic_energy": "Sn 51%, S 37%"}, {"frequency_cm-1": 97, "symmetry": "A″ (∥ b)", "relative_intensity": 4, "raman_active": true, "kinetic_energy": "S 74%, Sn 20%", "motion": "turns P₂S₆ groups"}, {"frequency_cm-1": 111, "symmetry": "A″ (∥ b)", "relative_intensity": 0, "raman_active": true, "kinetic_energy": "S 83%", "motion": "bends P₂S₆ groups"}, {"frequency_cm-1": 115, "symmetry": "A′ (⊥ b)", "relative_intensity": 6, "raman_active": true, "kinetic_energy": "S 74%, Sn 17%", "motion": "bends P₂S₆ groups"}, {"frequency_cm-1": 127, "symmetry": "A′ (⊥ b)", "relative_intensity": 5, "raman_active": true, "kinetic_energy": "S 76%"}, {"frequency_cm-1": 128, "symmetry": "A″ (∥ b)", "relative_intensity": 0, "raman_active": true, "kinetic_energy": "S 84%", "motion": "bends P₂S₆ groups"}, {"frequency_cm-1": 129, "symmetry": "A′ (⊥ b)", "relative_intensity": 22, "raman_active": true, "kinetic_energy": "S 72%, Sn 20%"}, {"frequency_cm-1": 132, "symmetry": "A″ (∥ b)", "relative_intensity": 11, "raman_active": true, "kinetic_energy": "S 76%"}, {"frequency_cm-1": 138, "symmetry": "A′ (⊥ b)", "relative_intensity": 13, "raman_active": true, "kinetic_energy": "S 85%", "motion": "bends P₂S₆ groups"}, {"frequency_cm-1": 152, "symmetry": "A″ (∥ b)", "relative_intensity": 0, "raman_active": true, "kinetic_energy": "S 78%", "motion": "bends P₂S₆ groups"}, {"frequency_cm-1": 160, "symmetry": "A″ (∥ b)", "relative_intensity": 0, "raman_active": true, "kinetic_energy": "S 61%, Sn 20%, P 19%"}, {"frequency_cm-1": 164, "symmetry": "A′ (⊥ b)", "relative_intensity": 6, "raman_active": true, "kinetic_energy": "S 88%", "motion": "bends P₂S₆ groups"}, {"frequency_cm-1": 176, "symmetry": "A′ (⊥ b)", "relative_intensity": 1, "raman_active": true, "kinetic_energy": "S 93%", "motion": "bends P₂S₆ groups"}, {"frequency_cm-1": 176, "symmetry": "A″ (∥ b)", "relative_intensity": 0, "raman_active": true, "kinetic_energy": "S 90%", "motion": "bends P₂S₆ groups"}, {"frequency_cm-1": 190, "symmetry": "A′ (⊥ b)", "relative_intensity": 0, "raman_active": true, "kinetic_energy": "S 88%", "motion": "bends P₂S₆ groups"}, {"frequency_cm-1": 196, "symmetry": "A″ (∥ b)", "relative_intensity": 0, "raman_active": true, "kinetic_energy": "S 94%", "motion": "bends P₂S₆ groups"}, {"frequency_cm-1": 200, "symmetry": "A′ (⊥ b)", "relative_intensity": 11, "raman_active": true, "kinetic_energy": "S 92%", "motion": "bends P₂S₆ groups"}, {"frequency_cm-1": 206, "symmetry": "A″ (∥ b)", "relative_intensity": 0, "raman_active": true, "kinetic_energy": "S 85%", "motion": "bends P₂S₆ groups"}, {"frequency_cm-1": 212, "symmetry": "A′ (⊥ b)", "relative_intensity": 10, "raman_active": true, "kinetic_energy": "S 86%", "motion": "bends P₂S₆ groups"}, {"frequency_cm-1": 219, "symmetry": "A″ (∥ b)", "relative_intensity": 2, "raman_active": true, "kinetic_energy": "S 81%", "motion": "bends P₂S₆ groups"}, {"frequency_cm-1": 221, "symmetry": "A′ (⊥ b)", "relative_intensity": 37, "raman_active": true, "kinetic_energy": "S 87%", "motion": "bends P₂S₆ groups"}, {"frequency_cm-1": 232, "symmetry": "A″ (∥ b)", "relative_intensity": 0, "raman_active": true, "kinetic_energy": "S 93%", "motion": "bends P₂S₆ groups"}, {"frequency_cm-1": 250, "symmetry": "A′ (⊥ b)", "relative_intensity": 1, "raman_active": true, "kinetic_energy": "S 75%, P 25%", "motion": "bends P₂S₆ groups"}, {"frequency_cm-1": 252, "symmetry": "A″ (∥ b)", "relative_intensity": 1, "raman_active": true, "kinetic_energy": "S 79%, P 21%", "motion": "bends P₂S₆ groups"}, {"frequency_cm-1": 263, "symmetry": "A′ (⊥ b)", "relative_intensity": 24, "raman_active": true, "kinetic_energy": "S 86%", "motion": "bends P₂S₆ groups"}, {"frequency_cm-1": 272, "symmetry": "A″ (∥ b)", "relative_intensity": 15, "raman_active": true, "kinetic_energy": "S 85%", "motion": "bends P₂S₆ groups"}, {"frequency_cm-1": 277, "symmetry": "A′ (⊥ b)", "relative_intensity": 14, "raman_active": true, "kinetic_energy": "S 61%, P 38%", "motion": "bends P₂S₆ groups"}, {"frequency_cm-1": 280, "symmetry": "A″ (∥ b)", "relative_intensity": 13, "raman_active": true, "kinetic_energy": "S 64%, P 33%", "motion": "bends P₂S₆ groups"}, {"frequency_cm-1": 286, "symmetry": "A′ (⊥ b)", "relative_intensity": 3, "raman_active": true, "kinetic_energy": "S 88%", "motion": "bends P₂S₆ groups"}, {"frequency_cm-1": 293, "symmetry": "A″ (∥ b)", "relative_intensity": 0, "raman_active": true, "kinetic_energy": "S 88%", "motion": "bends P₂S₆ groups"}, {"frequency_cm-1": 375, "symmetry": "A″ (∥ b)", "relative_intensity": 0, "raman_active": true, "kinetic_energy": "S 78%, P 22%", "motion": "stretches P–P"}, {"frequency_cm-1": 376, "symmetry": "A′ (⊥ b)", "relative_intensity": 0, "raman_active": true, "kinetic_energy": "S 78%, P 22%", "motion": "stretches P–P"}, {"frequency_cm-1": 438, "symmetry": "A″ (∥ b)", "relative_intensity": 5, "raman_active": true, "kinetic_energy": "S 78%, P 22%", "motion": "stretches P–S symmetrically"}, {"frequency_cm-1": 440, "symmetry": "A′ (⊥ b)", "relative_intensity": 16, "raman_active": true, "kinetic_energy": "S 79%, P 21%", "motion": "stretches P–S symmetrically"}, {"frequency_cm-1": 539, "symmetry": "A′ (⊥ b)", "relative_intensity": 30, "raman_active": true, "kinetic_energy": "P 70%, S 30%", "motion": "stretches P–S"}, {"frequency_cm-1": 541, "symmetry": "A″ (∥ b)", "relative_intensity": 0, "raman_active": true, "kinetic_energy": "P 72%, S 28%", "motion": "stretches P–S"}, {"frequency_cm-1": 553, "symmetry": "A′ (⊥ b)", "relative_intensity": 17, "raman_active": true, "kinetic_energy": "P 64%, S 36%", "motion": "stretches P–S antisymmetrically"}, {"frequency_cm-1": 556, "symmetry": "A″ (∥ b)", "relative_intensity": 7, "raman_active": true, "kinetic_energy": "P 64%, S 36%", "motion": "stretches P–S antisymmetrically"}, {"frequency_cm-1": 561, "symmetry": "A′ (⊥ b)", "relative_intensity": 73, "raman_active": true, "kinetic_energy": "P 64%, S 36%", "motion": "stretches P–S antisymmetrically"}, {"frequency_cm-1": 564, "symmetry": "A″ (∥ b)", "relative_intensity": 54, "raman_active": true, "kinetic_energy": "P 62%, S 37%", "motion": "stretches P–S antisymmetrically"}, {"frequency_cm-1": 576, "symmetry": "A′ (⊥ b)", "relative_intensity": 44, "raman_active": true, "kinetic_energy": "P 64%, S 36%", "motion": "stretches P–S antisymmetrically"}, {"frequency_cm-1": 579, "symmetry": "A″ (∥ b)", "relative_intensity": 18, "raman_active": true, "kinetic_energy": "P 64%, S 36%", "motion": "stretches P–S antisymmetrically"}, {"frequency_cm-1": 591, "symmetry": "A′ (⊥ b)", "relative_intensity": 100, "raman_active": true, "kinetic_energy": "P 65%, S 35%", "motion": "stretches P–S antisymmetrically"}, {"frequency_cm-1": 609, "symmetry": "A″ (∥ b)", "relative_intensity": 15, "raman_active": true, "kinetic_energy": "P 64%, S 35%", "motion": "stretches P–S antisymmetrically"}]}, "ground_state": {"method": "r²SCAN", "program": "dft", "energy_above_hull_meV_per_atom": 0, "magnetic_order": "none"}, "notes_on_the_results": {"notes": ["The Born charges, as means over directions and each element's atoms, are 3.41 for Sn, 2.05 for P and −1.82 for S. A line's dipole needn't follow from the mean Born charges, since their principal values run from 2.45 to 4.70 for Sn, from 0.58 to 3.49 for P and from −3.10 to −0.56 for S.", "The remaining notes are on the crystal's structure and ground state.", "Its volume ends 8% larger than in the measured structure from which it began, which is beyond the usual error."]}, "run_times": {"this_property": ["r²SCAN DFPT Γ-point phonons, permittivity and Born charges with their ground state (20 atoms, 36 k-points, further k-points of its own for the field's response): 2.0 min on 16 vCPUs (AMD EPYC).", "r²SCAN DFPT Γ-point phonons with their ground state (20 atoms, 120 k-points): 4.2 min on 16 vCPUs (AMD EPYC).", "Together these used 99 vCPU-minutes."]}}